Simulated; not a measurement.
{"formula": "Sr5Al", "space_group": "C2/m", "property": "magnetic ground state among collinear orders", "method": {"name": "r²SCAN", "program": "dft", "known_error": "On metals with no moment on V to Ni or in an f shell in our tests, it told rightly whether a magnet has a net moment or is an antiferromagnet in 4 of 7, gave moments to 7 of 18 that have no magnetic order, and made weak magnets' moments several times too large. Its competing phases and elements may have used any of our builds. Put on one zero, their energies agreed within 0.13 meV per atom in nine of ten, but about one magnetic run in fifty ended in another state."}, "notes": ["The moments are spins alone, and a site's is that within a sphere whose radius is about 0.4 of its atom's shortest bond.", "A label such as Sr1 counts that element's sites, in the structure's order."], "caution": "Some of these results are doubtful; see the notes after them.", "values": {"magnetic_order": "antiferromagnetic", "kind_of_order_is_decided_in_this_method": true, "net_moment_μB_per_formula_unit": 0.0, "site_moments_μB": {"Sr1": [0.09, -0.09], "Sr3": [0.05, -0.05]}}, "structure": {"cell": {"a": 14.471, "b": 4.17, "c": 10.341, "beta": 113.78}, "sites": [["Sr", "2a", 0, 0, 0], ["Sr", "4i", 0.3343, 0, 0.2244], ["Sr", "4i", 0.3713, 0, 0.6267], ["Al", "2c", 0, 0, 0.5]], "relaxed_in": "r²SCAN", "starting_structure": "a calculated one from the Alexandria database"}, "ground_state": {"method": "r²SCAN", "program": "dft", "energy_above_hull_meV_per_atom": 55}, "notes_on_the_results": {"notes": ["By their coarse meshes of k-points, the list's energies can be several meV off.", "Another structure of this formula, one from Alexandria in space group P4/mmm, lies 17 meV per atom below the crystal.", "Spins are parallel out to 4.17 Å, and opposed in all of the Sr3–Sr3 pairs at 5.35 Å and in none of the Sr1–Sr3 pairs at 6.54 Å. Only some starts reach its moments, and DFT often gives such a metal moments that the real one lacks, so this one's may not be real.", "This is the lowest state found from seven collinear starts. The list's distances and energies, per magnetic atom, are from rougher runs with fewer k-points, on the structure relaxed from parallel spins. With the two compared states relaxed and with the full k-points, this state lies 18.7 meV per magnetic atom below parallel spins. Most of the moment lies outside the spheres of the atoms that count as magnetic, so these energies aren't couplings between those atoms' spins. The atoms that count as magnetic here are 3/5 of the Sr."]}}